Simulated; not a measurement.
{"material": "amorphous Be₀.₉Ba₀.₁O₁ on 4H-SiC", "family": "amorphous insulators on GaN and silicon carbide", "design": {"channel": "4H-SiC", "host": "Be", "guest": "Ba", "share": 0.1, "nitrogen": 0}, "what": "one periodic stack of amorphous Be₀.₉Ba₀.₁O₁ and 4H-SiC(0001), with two interfaces", "formula": "Ba7Be59C120H24O78Si120", "method": "Quenched from the melt with the learned potential PET-MAD, and partly relaxed in r²SCAN with the channel's inner planes held. The barriers use this stack's line-up, HSE06 edges for the channel, and dielectric-dependent PBE0 edges for the vibrating glass. The channel is two mirrored halves, whose backs are capped with hydrogen and face each other across a gap.", "check_against_measurements": {"summary": "Barriers for holes were compared with 18 photoemission values from three groups, mostly of simple oxides on GaN. A change of insulator within one group's values was 0.63 eV off, against 1.03 eV for predicting no change, but among the metal oxides alone it was hardly better than predicting no change. Barriers for electrons failed the same check (1.6 eV off, no better than no change), and oxynitrides, the interface's own dipole and the other properties are unchecked.", "properties": {"barrier for holes": {"bar": "missed, with an error in a change of 0.63 eV, where 0.5 was allowed and predicting no change gives 1.03", "least_change_taken_as_resolved": "0.65 eV"}}, "failed": {"barrier for electrons": "an error in a change of 1.63 eV, against a bar of 0.50 and 1.60 for predicting no change"}}, "known_limit": "Against 12 measured cases on GaN and SiC, ten of this method's conduction edges were within about 0.8 eV, as often high as low. MgO's was about 3 eV too low, and that of an oxide of Al and Ti 1.5 eV too high. So a change in the barrier for electrons between insulators was no better than predicting none.", "caveats": ["By our own rule, a cell is partly crystallised if its cations' strongest Bragg peak is over half a perfect crystal's. Glassy ones have 0.15 to 0.4 of it, and some lie between.", "The hybrid's gaps of these glasses can miss those of real films by about 2 eV either way. Silica's is 9.9 eV against a measured 8.9 (Afanas'ev and Stesmans, 2000), and MgO's barriers on GaN are 2.3 eV for holes and 0.1 for electrons, against a measured 1.2 and 2.8 (Supardan and colleagues, 2019)."], "quench_ps": 15.0, "partly_crystallised": false, "strongest_bragg_peak_of_the_cations": 0.218, "barriers_ev": {"electrons": 1.599, "holes": 2.695}, "r2scan_gap_at_one_k_point_ev": 2.728, "largest_force_left_ev_angstrom": 0.119, "structure_from_learned_potential": {"lattice_angstrom": [[9.228, 5.328, 0.0], [-9.228, 5.328, 0.0], [0.0, 0.0, 45.347]], "sites_fractional": [["Si", 0.9971, 0.4997, 0.6033], ["Si", 0.1672, 0.8371, 0.6043], ["Si", 0.0008, 0.999, 0.6031], ["Si", 0.1692, 0.3437, 0.6052], ["Si", 0.337, 0.6732, 0.6034], ["Si", 0.3372, 0.1738, 0.606], ["Si", 0.4973, 0.5017, 0.6043], ["Si", 0.6656, 0.8385, 0.6052], ["Si", 0.5077, 0.0072, 0.6059], ["Si", 0.6697, 0.3351, 0.6028], ["Si", 0.8337, 0.6649, 0.6034], ["Si", 0.8444, 0.1696, 0.6047], ["C", 0.1664, 0.6688, 0.5912], ["C", 0.3382, 0.0057, 0.5922], ["C", 0.1682, 0.1719, 0.5921], ["C", 0.3346, 0.5044, 0.5898], ["C", 0.5021, 0.8403, 0.5904], ["C", 0.5027, 0.3372, 0.5905], ["C", 0.6663, 0.67, 0.5918], ["C", 0.8347, 0.0006, 0.5906], ["C", 0.6737, 0.1691, 0.5912], ["C", 0.8335, 0.5004, 0.5888], ["C", 0.0003, 0.8338, 0.5897], ["C", 0.0029, 0.3368, 0.5898], ["Si", 0.1664, 0.6669, 0.549], ["Si", 0.3346, 0.0012, 0.5496], ["Si", 0.1672, 0.168, 0.5494], ["Si", 0.3333, 0.5003, 0.5486], ["Si", 0.5004, 0.8349, 0.5489], ["Si", 0.5002, 0.334, 0.5488], ["Si", 0.6663, 0.6673, 0.5493], ["Si", 0.8332, 0.9999, 0.5488], ["Si", 0.6679, 0.1666, 0.549], ["Si", 0.8333, 0.4999, 0.548], ["Si", 0.9999, 0.8332, 0.5485], ["Si", 0.0004, 0.3337, 0.5485], ["C", 0.1667, 0.5, 0.535], ["C", 0.3333, 0.8333, 0.535], ["C", 0.1667, 1.0, 0.535], ["C", 0.3333, 0.3333, 0.535], ["C", 0.5, 0.6667, 0.535], ["C", 0.5, 0.1667, 0.535], ["C", 0.6667, 0.5, 0.535], ["C", 0.8333, 0.8333, 0.535], ["C", 0.6667, 1.0, 0.535], ["C", 0.8333, 0.3333, 0.535], ["C", 0.0, 0.6667, 0.535], ["C", 0.0, 0.1667, 0.535], ["Si", 0.1667, 0.5, 0.4933], ["Si", 0.3333, 0.8333, 0.4933], ["Si", 0.1667, 1.0, 0.4933], ["Si", 0.3333, 0.3333, 0.4933], ["Si", 0.5, 0.6667, 0.4933], ["Si", 0.5, 0.1667, 0.4933], ["Si", 0.6667, 0.5, 0.4933], ["Si", 0.8333, 0.8333, 0.4933], ["Si", 0.6667, 1.0, 0.4933], ["Si", 0.8333, 0.3333, 0.4933], ["Si", 0.0, 0.6667, 0.4933], ["Si", 0.0, 0.1667, 0.4933], ["C", 0.1667, 0.6667, 0.4794], ["C", 0.3333, 0.0, 0.4794], ["C", 0.1667, 0.1667, 0.4794], ["C", 0.3333, 0.5, 0.4794], ["C", 0.5, 0.8333, 0.4794], ["C", 0.5, 0.3333, 0.4794], ["C", 0.6667, 0.6667, 0.4794], ["C", 0.8333, 0.0, 0.4794], ["C", 0.6667, 0.1667, 0.4794], ["C", 0.8333, 0.5, 0.4794], ["C", 0.0, 0.8333, 0.4794], ["C", 0.0, 0.3333, 0.4794], ["Si", 0.1667, 0.6667, 0.4377], ["Si", 0.3333, 0.0, 0.4377], ["Si", 0.1667, 0.1667, 0.4377], ["Si", 0.3333, 0.5, 0.4377], ["Si", 0.5, 0.8333, 0.4377], ["Si", 0.5, 0.3333, 0.4377], ["Si", 0.6667, 0.6667, 0.4377], ["Si", 0.8333, 0.0, 0.4377], ["Si", 0.6667, 0.1667, 0.4377], ["Si", 0.8333, 0.5, 0.4377], ["Si", 0.0, 0.8333, 0.4377], ["Si", 0.0, 0.3333, 0.4377], ["C", 1.0, 0.5, 0.424], ["C", 0.1667, 0.8333, 0.424], ["C", 0.0, 0.0, 0.424], ["C", 0.1667, 0.3333, 0.424], ["C", 0.3333, 0.6667, 0.424], ["C", 0.3333, 0.1667, 0.424], ["C", 0.5, 0.5, 0.424], ["C", 0.6667, 0.8333, 0.424], ["C", 0.5, 1.0, 0.424], ["C", 0.6667, 0.3333, 0.424], ["C", 0.8333, 0.6667, 0.424], ["C", 0.8333, 0.1667, 0.424], ["Si", 1.0, 0.5, 0.3822], ["Si", 0.1667, 0.8333, 0.3822], ["Si", 0.0, 0.0, 0.3822], ["Si", 0.1667, 0.3333, 0.3822], ["Si", 0.3333, 0.6667, 0.3822], ["Si", 0.3333, 0.1667, 0.3822], ["Si", 0.5, 0.5, 0.3822], ["Si", 0.6667, 0.8333, 0.3822], ["Si", 0.5, 1.0, 0.3822], ["Si", 0.6667, 0.3333, 0.3822], ["Si", 0.8333, 0.6667, 0.3822], ["Si", 0.8333, 0.1667, 0.3822], ["C", 0.1667, 0.6667, 0.3683], ["C", 0.3333, 0.0, 0.3683], ["C", 0.1667, 0.1667, 0.3683], ["C", 0.3333, 0.5, 0.3683], ["C", 0.5, 0.8333, 0.3683], ["C", 0.5, 0.3333, 0.3683], ["C", 0.6667, 0.6667, 0.3683], ["C", 0.8333, 0.0, 0.3683], ["C", 0.6667, 0.1667, 0.3683], ["C", 0.8333, 0.5, 0.3683], ["C", 0.0, 0.8333, 0.3683], ["C", 0.0, 0.3333, 0.3683], ["H", 0.1667, 0.6667, 0.3447], ["H", 0.3333, 0.0, 0.3447], ["H", 0.1667, 0.1667, 0.3447], ["H", 0.3333, 0.5, 0.3447], ["H", 0.5, 0.8333, 0.3447], ["H", 0.5, 0.3333, 0.3447], ["H", 0.6667, 0.6667, 0.3447], ["H", 0.8333, 0.0, 0.3447], ["H", 0.6667, 0.1667, 0.3447], ["H", 0.8333, 0.5, 0.3447], ["H", 0.0, 0.8333, 0.3447], ["H", 0.0, 0.3333, 0.3447], ["Si", 0.9976, 0.4966, 0.0006], ["Si", 0.1674, 0.8426, 0.9968], ["Si", 0.9968, 0.9968, 0.0017], ["Si", 0.1619, 0.328, 0.0007], ["Si", 0.3341, 0.662, 0.9972], ["Si", 0.3316, 0.1718, 0.0003], ["Si", 0.5018, 0.5041, 0.0023], ["Si", 0.6715, 0.8396, 0.0003], ["Si", 0.5043, 0.0018, 0.9976], ["Si", 0.6662, 0.3373, 1.0], ["Si", 0.8326, 0.6619, 0.9993], ["Si", 0.8355, 0.1689, 0.0009], ["C", 0.1683, 0.6701, 0.0104], ["C", 0.3372, 0.0038, 0.0119], ["C", 0.1634, 0.1641, 0.015], ["C", 0.3307, 0.4974, 0.0139], ["C", 0.4995, 0.8325, 0.0122], ["C", 0.5001, 0.3354, 0.0142], ["C", 0.6706, 0.6714, 0.0139], ["C", 0.8344, 0.003, 0.0152], ["C", 0.6669, 0.1686, 0.0129], ["C", 0.8338, 0.4995, 0.0148], ["C", 0.9987, 0.8302, 0.0137], ["C", 0.0004, 0.3336, 0.0148], ["Si", 0.1673, 0.6681, 0.0542], ["Si", 0.3342, 0.0004, 0.0545], ["Si", 0.166, 0.1663, 0.056], ["Si", 0.3325, 0.4996, 0.0555], ["Si", 0.4995, 0.833, 0.0547], ["Si", 0.4999, 0.3333, 0.0557], ["Si", 0.6681, 0.6681, 0.0556], ["Si", 0.8336, 0.0006, 0.0561], ["Si", 0.6663, 0.1669, 0.0551], ["Si", 0.8335, 0.5001, 0.0558], ["Si", 0.9999, 0.8321, 0.0552], ["Si", 0.9999, 0.3332, 0.056], ["C", 0.1667, 0.5, 0.0693], ["C", 0.3333, 0.8333, 0.0693], ["C", 0.1667, 1.0, 0.0693], ["C", 0.3333, 0.3333, 0.0693], ["C", 0.5, 0.6667, 0.0693], ["C", 0.5, 0.1667, 0.0693], ["C", 0.6667, 0.5, 0.0693], ["C", 0.8333, 0.8333, 0.0693], ["C", 0.6667, 1.0, 0.0693], ["C", 0.8333, 0.3333, 0.0693], ["C", 0.0, 0.6667, 0.0693], ["C", 0.0, 0.1667, 0.0693], ["Si", 0.1667, 0.5, 0.111], ["Si", 0.3333, 0.8333, 0.111], ["Si", 0.1667, 1.0, 0.111], ["Si", 0.3333, 0.3333, 0.111], ["Si", 0.5, 0.6667, 0.111], ["Si", 0.5, 0.1667, 0.111], ["Si", 0.6667, 0.5, 0.111], ["Si", 0.8333, 0.8333, 0.111], ["Si", 0.6667, 1.0, 0.111], ["Si", 0.8333, 0.3333, 0.111], ["Si", 0.0, 0.6667, 0.111], ["Si", 0.0, 0.1667, 0.111], ["C", 0.1667, 0.6667, 0.125], ["C", 0.3333, 0.0, 0.125], ["C", 0.1667, 0.1667, 0.125], ["C", 0.3333, 0.5, 0.125], ["C", 0.5, 0.8333, 0.125], ["C", 0.5, 0.3333, 0.125], ["C", 0.6667, 0.6667, 0.125], ["C", 0.8333, 0.0, 0.125], ["C", 0.6667, 0.1667, 0.125], ["C", 0.8333, 0.5, 0.125], ["C", 0.0, 0.8333, 0.125], ["C", 0.0, 0.3333, 0.125], ["Si", 0.1667, 0.6667, 0.1666], ["Si", 0.3333, 0.0, 0.1666], ["Si", 0.1667, 0.1667, 0.1666], ["Si", 0.3333, 0.5, 0.1666], ["Si", 0.5, 0.8333, 0.1666], ["Si", 0.5, 0.3333, 0.1666], ["Si", 0.6667, 0.6667, 0.1666], ["Si", 0.8333, 0.0, 0.1666], ["Si", 0.6667, 0.1667, 0.1666], ["Si", 0.8333, 0.5, 0.1666], ["Si", 0.0, 0.8333, 0.1666], ["Si", 0.0, 0.3333, 0.1666], ["C", 1.0, 0.5, 0.1803], ["C", 0.1667, 0.8333, 0.1803], ["C", 0.0, 0.0, 0.1803], ["C", 0.1667, 0.3333, 0.1803], ["C", 0.3333, 0.6667, 0.1803], ["C", 0.3333, 0.1667, 0.1803], ["C", 0.5, 0.5, 0.1803], ["C", 0.6667, 0.8333, 0.1803], ["C", 0.5, 1.0, 0.1803], ["C", 0.6667, 0.3333, 0.1803], ["C", 0.8333, 0.6667, 0.1803], ["C", 0.8333, 0.1667, 0.1803], ["Si", 1.0, 0.5, 0.2221], ["Si", 0.1667, 0.8333, 0.2221], ["Si", 0.0, 0.0, 0.2221], ["Si", 0.1667, 0.3333, 0.2221], ["Si", 0.3333, 0.6667, 0.2221], ["Si", 0.3333, 0.1667, 0.2221], ["Si", 0.5, 0.5, 0.2221], ["Si", 0.6667, 0.8333, 0.2221], ["Si", 0.5, 1.0, 0.2221], ["Si", 0.6667, 0.3333, 0.2221], ["Si", 0.8333, 0.6667, 0.2221], ["Si", 0.8333, 0.1667, 0.2221], ["C", 0.1667, 0.6667, 0.236], ["C", 0.3333, 0.0, 0.236], ["C", 0.1667, 0.1667, 0.236], ["C", 0.3333, 0.5, 0.236], ["C", 0.5, 0.8333, 0.236], ["C", 0.5, 0.3333, 0.236], ["C", 0.6667, 0.6667, 0.236], ["C", 0.8333, 0.0, 0.236], ["C", 0.6667, 0.1667, 0.236], ["C", 0.8333, 0.5, 0.236], ["C", 0.0, 0.8333, 0.236], ["C", 0.0, 0.3333, 0.236], ["H", 0.1667, 0.6667, 0.2596], ["H", 0.3333, 0.0, 0.2596], ["H", 0.1667, 0.1667, 0.2596], ["H", 0.3333, 0.5, 0.2596], ["H", 0.5, 0.8333, 0.2596], ["H", 0.5, 0.3333, 0.2596], ["H", 0.6667, 0.6667, 0.2596], ["H", 0.8333, 0.0, 0.2596], ["H", 0.6667, 0.1667, 0.2596], ["H", 0.8333, 0.5, 0.2596], ["H", 0.0, 0.8333, 0.2596], ["H", 0.0, 0.3333, 0.2596], ["O", 0.5376, 0.0224, 0.6431], ["Be", 0.9028, 0.9882, 0.8545], ["Be", 0.1025, 0.1192, 0.8949], ["Be", 0.3862, 0.5301, 0.9492], ["O", 0.7743, 0.9906, 0.8658], ["O", 0.8197, 0.8678, 0.9159], ["O", 0.1137, 0.4894, 0.8695], ["O", 0.4117, 0.0699, 0.8099], ["Be", 0.5667, 0.4977, 0.7473], ["Be", 0.5391, 0.8758, 0.659], ["O", 0.97, 0.4769, 0.6396], ["O", 0.9912, 0.3267, 0.9167], ["O", 0.7162, 0.4529, 0.8621], ["O", 0.9817, 0.3561, 0.6894], ["Be", 0.3856, 0.8946, 0.8743], ["Be", 0.7578, 0.1233, 0.7476], ["O", 0.2423, 0.7838, 0.8605], ["O", 0.5106, 0.8335, 0.6919], ["O", 0.1409, 0.315, 0.9644], ["Be", 0.8355, 0.2928, 0.7048], ["O", 0.3793, 0.7246, 0.7384], ["O", 0.6723, 0.3659, 0.9641], ["Be", 0.9526, 0.4761, 0.8073], ["O", 0.6757, 0.2294, 0.6909], ["Be", 0.078, 0.9121, 0.6561], ["Be", 0.6983, 0.0224, 0.9504], ["Be", 0.4725, 0.979, 0.8224], ["O", 0.6185, 0.4977, 0.9165], ["O", 0.5376, 0.0052, 0.9616], ["Ba", 0.1978, 0.7622, 0.7743], ["O", 0.506, 0.3512, 0.8217], ["O", 0.5887, 0.006, 0.7457], ["Be", 0.8458, 0.5646, 0.7172], ["O", 0.3576, 0.6279, 0.8404], ["Be", 0.0576, 0.4124, 0.8379], ["O", 0.9752, 0.9761, 0.8249], ["Be", 0.7562, 0.5222, 0.8997], ["O", 0.6564, 0.9967, 0.9154], ["O", 0.8585, 0.0689, 0.7569], ["O", 0.701, 0.8743, 0.9643], ["O", 0.8401, 0.1679, 0.9641], ["Be", 0.4592, 0.3428, 0.6567], ["O", 0.8667, 0.4999, 0.7831], ["O", 0.3051, 0.1775, 0.9651], ["Be", 0.265, 0.5188, 0.8123], ["O", 0.9601, 0.0689, 0.6905], ["Be", 0.1097, 0.0222, 0.8461], ["Be", 0.8224, 0.6163, 0.7929], ["O", 0.0726, 0.8958, 0.6889], ["Be", 0.0928, 0.3631, 0.8899], ["O", 0.8149, 0.6309, 0.9631], ["Be", 0.689, 0.8745, 0.9006], ["O", 0.8585, 0.8478, 0.7285], ["O", 0.6564, 0.8516, 0.6411], ["O", 0.461, 0.4675, 0.8687], ["O", 0.8437, 0.4627, 0.917], ["Ba", 0.4697, 0.1629, 0.7449], ["Be", 0.835, 0.4708, 0.951], ["Be", 0.5033, 0.9731, 0.927], ["O", 0.9961, 0.9871, 0.6397], ["O", 0.3811, 0.925, 0.9069], ["Be", 0.7792, 0.3429, 0.8556], ["O", 0.8837, 0.1768, 0.6409], ["Be", 0.9314, 0.7781, 0.7461], ["Be", 0.9293, 0.8266, 0.8115], ["Be", 0.9307, 0.0703, 0.6588], ["Be", 0.8561, 0.3332, 0.9057], ["Be", 0.8352, 0.6174, 0.8561], ["Be", 0.9938, 0.3127, 0.9505], ["Be", 0.6379, 0.7132, 0.7942], ["Ba", 0.1393, 0.6913, 0.9165], ["O", 0.3509, 0.6778, 0.6391], ["O", 0.4698, 0.4874, 0.6407], ["O", 0.3519, 0.1972, 0.6416], ["Ba", 0.1528, 0.6681, 0.6851], ["O", 0.9734, 0.465, 0.9647], ["O", 0.0196, 0.9728, 0.8757], ["O", 0.1688, 0.3783, 0.6414], ["O", 0.1558, 0.8442, 0.6398], ["Be", 0.471, 0.4573, 0.9036], ["O", 0.6597, 0.5826, 0.7851], ["Ba", 0.2113, 0.2936, 0.7023], ["O", 0.9802, 0.6784, 0.7317], ["O", 0.3174, 0.9184, 0.7178], ["O", 0.5362, 0.9702, 0.8547], ["O", 0.6773, 0.3325, 0.6395], ["O", 0.3959, 0.5944, 0.7887], ["O", 0.338, 0.4191, 0.9237], ["Ba", 0.6899, 0.6934, 0.6815], ["Be", 0.162, 0.0259, 0.9511], ["Be", 0.3928, 0.1866, 0.8235], ["O", 0.622, 0.7675, 0.8247], ["O", 0.9907, 0.9816, 0.9655], ["O", 0.4392, 0.3636, 0.7645], ["Be", 0.8001, 0.412, 0.7551], ["Be", 0.2447, 0.2655, 0.9414], ["O", 0.5659, 0.7534, 0.8811], ["Be", 0.6253, 0.1837, 0.6591], ["O", 0.339, 0.6368, 0.9616], ["Be", 0.6225, 0.8617, 0.8528], ["O", 0.2487, 0.158, 0.8388], ["O", 0.1228, 0.5537, 0.8123], ["Be", 0.1939, 0.9511, 0.7129], ["O", 0.8134, 0.2876, 0.7407], ["Be", 0.6861, 0.0714, 0.8787], ["O", 0.1669, 0.877, 0.9615], ["Be", 0.9956, 0.3467, 0.6559], ["O", 0.5094, 0.3578, 0.6881], ["O", 0.1266, 0.2498, 0.8766], ["Be", 0.461, 0.6569, 0.7564], ["O", 0.8783, 0.6851, 0.8866], ["O", 0.1626, 0.1173, 0.9235], ["Be", 0.8288, 0.4969, 0.652], ["Be", 0.2187, 0.2876, 0.8483], ["Be", 0.6563, 0.3723, 0.6962], ["O", 0.6996, 0.4556, 0.7348], ["Be", 0.9977, 0.9695, 0.7092], ["O", 0.4676, 0.8673, 0.7993], ["Be", 0.3308, 0.532, 0.6538], ["O", 0.9421, 0.7959, 0.7795], ["O", 0.3301, 0.5493, 0.6871], ["O", 0.5155, 0.5937, 0.7303], ["Be", 0.4518, 0.8819, 0.7209], ["Be", 0.5623, 0.9001, 0.7714], ["O", 0.8131, 0.5099, 0.6859], ["O", 0.8889, 0.3637, 0.8317], ["Be", 0.4686, 0.6182, 0.8628], ["O", 0.7548, 0.2374, 0.8807], ["Ba", 0.1028, 0.162, 0.7801], ["Be", 0.2202, 0.6379, 0.852], ["Be", 0.4605, 0.7253, 0.8137], ["Be", 0.4295, 0.6648, 0.7098], ["Be", 0.64, 0.5027, 0.9504], ["Be", 0.5619, 0.427, 0.8514], ["O", 0.8728, 0.68, 0.826], ["O", 0.8319, 0.6385, 0.6386], ["O", 0.1683, 0.3549, 0.8237], ["O", 0.5111, 0.5164, 0.9663], ["Be", 0.8436, 0.8948, 0.9486], ["O", 0.1575, 0.0488, 0.7323], ["Be", 0.5196, 0.4311, 0.793], ["Be", 0.9059, 0.833, 0.8945], ["Be", 0.7853, 0.907, 0.7498], ["O", 0.6386, 0.8079, 0.7674]]}, "structure_after_r2scan": {"lattice_angstrom": [[9.228, 5.328, 0.0], [-9.228, 5.328, 0.0], [0.0, 0.0, 45.347]], "sites_fractional": [["Si", 0.9955, 0.4963, 0.6032], ["Si", 0.1657, 0.8344, 0.6044], ["Si", 0.999, 0.9958, 0.6031], ["Si", 0.1667, 0.3401, 0.6049], ["Si", 0.3372, 0.6711, 0.6038], ["Si", 0.3345, 0.1699, 0.6059], ["Si", 0.4957, 0.4982, 0.6042], ["Si", 0.6643, 0.8348, 0.6053], ["Si", 0.5044, 0.0029, 0.6056], ["Si", 0.6677, 0.3314, 0.6026], ["Si", 0.8322, 0.6618, 0.6034], ["Si", 0.8416, 0.1656, 0.6043], ["C", 0.166, 0.6661, 0.5916], ["C", 0.3359, 0.0024, 0.592], ["C", 0.1662, 0.1689, 0.592], ["C", 0.3333, 0.5021, 0.5899], ["C", 0.5009, 0.837, 0.5903], ["C", 0.5009, 0.3341, 0.5905], ["C", 0.6649, 0.6669, 0.5918], ["C", 0.833, 0.9974, 0.5905], ["C", 0.6713, 0.1657, 0.591], ["C", 0.8321, 0.4976, 0.5888], ["C", 0.9988, 0.831, 0.5896], ["C", 0.0007, 0.3336, 0.5897], ["Si", 0.1664, 0.6665, 0.5492], ["Si", 0.3341, 0.0006, 0.5496], ["Si", 0.1668, 0.1674, 0.5494], ["Si", 0.3331, 0.5001, 0.5486], ["Si", 0.5002, 0.8343, 0.5489], ["Si", 0.5, 0.3335, 0.5489], ["Si", 0.6661, 0.6668, 0.5493], ["Si", 0.8328, 0.9993, 0.5488], ["Si", 0.6676, 0.166, 0.549], ["Si", 0.833, 0.4994, 0.5481], ["Si", 0.9996, 0.8327, 0.5485], ["Si", 0.0, 0.3331, 0.5485], ["C", 0.1667, 0.5, 0.535], ["C", 0.3333, 0.8333, 0.535], ["C", 0.1667, 1.0, 0.535], ["C", 0.3333, 0.3333, 0.535], ["C", 0.5, 0.6667, 0.535], ["C", 0.5, 0.1667, 0.535], ["C", 0.6667, 0.5, 0.535], ["C", 0.8333, 0.8333, 0.535], ["C", 0.6667, 1.0, 0.535], ["C", 0.8333, 0.3333, 0.535], ["C", 0.0, 0.6667, 0.535], ["C", 0.0, 0.1667, 0.535], ["Si", 0.1667, 0.5, 0.4933], ["Si", 0.3333, 0.8333, 0.4933], ["Si", 0.1667, 1.0, 0.4933], ["Si", 0.3333, 0.3333, 0.4933], ["Si", 0.5, 0.6667, 0.4933], ["Si", 0.5, 0.1667, 0.4933], ["Si", 0.6667, 0.5, 0.4933], ["Si", 0.8333, 0.8333, 0.4933], ["Si", 0.6667, 1.0, 0.4933], ["Si", 0.8333, 0.3333, 0.4933], ["Si", 0.0, 0.6667, 0.4933], ["Si", 0.0, 0.1667, 0.4933], ["C", 0.1667, 0.6667, 0.4794], ["C", 0.3333, 0.0, 0.4794], ["C", 0.1667, 0.1667, 0.4794], ["C", 0.3333, 0.5, 0.4794], ["C", 0.5, 0.8333, 0.4794], ["C", 0.5, 0.3333, 0.4794], ["C", 0.6667, 0.6667, 0.4794], ["C", 0.8333, 0.0, 0.4794], ["C", 0.6667, 0.1667, 0.4794], ["C", 0.8333, 0.5, 0.4794], ["C", 0.0, 0.8333, 0.4794], ["C", 0.0, 0.3333, 0.4794], ["Si", 0.1667, 0.6667, 0.4377], ["Si", 0.3333, 0.0, 0.4377], ["Si", 0.1667, 0.1667, 0.4377], ["Si", 0.3333, 0.5, 0.4377], ["Si", 0.5, 0.8333, 0.4377], ["Si", 0.5, 0.3333, 0.4377], ["Si", 0.6667, 0.6667, 0.4377], ["Si", 0.8333, 0.0, 0.4377], ["Si", 0.6667, 0.1667, 0.4377], ["Si", 0.8333, 0.5, 0.4377], ["Si", 0.0, 0.8333, 0.4377], ["Si", 0.0, 0.3333, 0.4377], ["C", 1.0, 0.5, 0.424], ["C", 0.1667, 0.8333, 0.424], ["C", 0.0, 0.0, 0.424], ["C", 0.1667, 0.3333, 0.424], ["C", 0.3333, 0.6667, 0.424], ["C", 0.3333, 0.1667, 0.424], ["C", 0.5, 0.5, 0.424], ["C", 0.6667, 0.8333, 0.424], ["C", 0.5, 1.0, 0.424], ["C", 0.6667, 0.3333, 0.424], ["C", 0.8333, 0.6667, 0.424], ["C", 0.8333, 0.1667, 0.424], ["Si", 1.0, 0.5, 0.3822], ["Si", 0.1667, 0.8333, 0.3822], ["Si", 0.0, 0.0, 0.3822], ["Si", 0.1667, 0.3333, 0.3822], ["Si", 0.3333, 0.6667, 0.3822], ["Si", 0.3333, 0.1667, 0.3822], ["Si", 0.5, 0.5, 0.3822], ["Si", 0.6667, 0.8333, 0.3822], ["Si", 0.5, 1.0, 0.3822], ["Si", 0.6667, 0.3333, 0.3822], ["Si", 0.8333, 0.6667, 0.3822], ["Si", 0.8333, 0.1667, 0.3822], ["C", 0.1667, 0.6667, 0.3683], ["C", 0.3333, 0.0, 0.3683], ["C", 0.1667, 0.1667, 0.3683], ["C", 0.3333, 0.5, 0.3683], ["C", 0.5, 0.8333, 0.3683], ["C", 0.5, 0.3333, 0.3683], ["C", 0.6667, 0.6667, 0.3683], ["C", 0.8333, 0.0, 0.3683], ["C", 0.6667, 0.1667, 0.3683], ["C", 0.8333, 0.5, 0.3683], ["C", 0.0, 0.8333, 0.3683], ["C", 0.0, 0.3333, 0.3683], ["H", 0.1667, 0.6667, 0.3447], ["H", 0.3333, 0.0, 0.3447], ["H", 0.1667, 0.1667, 0.3447], ["H", 0.3333, 0.5, 0.3447], ["H", 0.5, 0.8333, 0.3447], ["H", 0.5, 0.3333, 0.3447], ["H", 0.6667, 0.6667, 0.3447], ["H", 0.8333, 0.0, 0.3447], ["H", 0.6667, 0.1667, 0.3447], ["H", 0.8333, 0.5, 0.3447], ["H", 0.0, 0.8333, 0.3447], ["H", 0.0, 0.3333, 0.3447], ["Si", 0.9964, 0.4975, 0.0004], ["Si", 0.1661, 0.84, 0.9975], ["Si", 0.9958, 0.9951, 0.0014], ["Si", 0.1617, 0.3262, 0.0006], ["Si", 0.3328, 0.6598, 0.9972], ["Si", 0.331, 0.1694, 0.0003], ["Si", 0.5007, 0.503, 0.0024], ["Si", 0.6689, 0.8359, 0.001], ["Si", 0.5045, 0.0002, 0.9977], ["Si", 0.6671, 0.3403, 0.0005], ["Si", 0.8306, 0.6681, 0.0003], ["Si", 0.8346, 0.1668, 0.0009], ["C", 0.1677, 0.6687, 0.0106], ["C", 0.3372, 0.0023, 0.012], ["C", 0.1628, 0.1629, 0.0149], ["C", 0.3295, 0.4958, 0.0138], ["C", 0.4977, 0.8308, 0.0124], ["C", 0.4991, 0.3343, 0.0142], ["C", 0.6667, 0.6693, 0.0151], ["C", 0.8332, 0.0015, 0.0152], ["C", 0.6672, 0.1695, 0.0125], ["C", 0.8338, 0.5031, 0.0146], ["C", 0.999, 0.8309, 0.0144], ["C", 0.9996, 0.3331, 0.0143], ["Si", 0.1671, 0.6676, 0.0542], ["Si", 0.3343, 0.0001, 0.0545], ["Si", 0.1656, 0.1658, 0.0559], ["Si", 0.3323, 0.4992, 0.0555], ["Si", 0.4989, 0.8324, 0.0547], ["Si", 0.4997, 0.333, 0.0557], ["Si", 0.667, 0.6676, 0.0561], ["Si", 0.8336, 0.0003, 0.0561], ["Si", 0.6664, 0.1671, 0.055], ["Si", 0.8337, 0.5011, 0.0557], ["Si", 0.9999, 0.8323, 0.0555], ["Si", 0.9999, 0.333, 0.0557], ["C", 0.1667, 0.5, 0.0693], ["C", 0.3333, 0.8333, 0.0693], ["C", 0.1667, 1.0, 0.0693], ["C", 0.3333, 0.3333, 0.0693], ["C", 0.5, 0.6667, 0.0693], ["C", 0.5, 0.1667, 0.0693], ["C", 0.6667, 0.5, 0.0693], ["C", 0.8333, 0.8333, 0.0693], ["C", 0.6667, 1.0, 0.0693], ["C", 0.8333, 0.3333, 0.0693], ["C", 0.0, 0.6667, 0.0693], ["C", 0.0, 0.1667, 0.0693], ["Si", 0.1667, 0.5, 0.111], ["Si", 0.3333, 0.8333, 0.111], ["Si", 0.1667, 1.0, 0.111], ["Si", 0.3333, 0.3333, 0.111], ["Si", 0.5, 0.6667, 0.111], ["Si", 0.5, 0.1667, 0.111], ["Si", 0.6667, 0.5, 0.111], ["Si", 0.8333, 0.8333, 0.111], ["Si", 0.6667, 1.0, 0.111], ["Si", 0.8333, 0.3333, 0.111], ["Si", 0.0, 0.6667, 0.111], ["Si", 0.0, 0.1667, 0.111], ["C", 0.1667, 0.6667, 0.125], ["C", 0.3333, 0.0, 0.125], ["C", 0.1667, 0.1667, 0.125], ["C", 0.3333, 0.5, 0.125], ["C", 0.5, 0.8333, 0.125], ["C", 0.5, 0.3333, 0.125], ["C", 0.6667, 0.6667, 0.125], ["C", 0.8333, 0.0, 0.125], ["C", 0.6667, 0.1667, 0.125], ["C", 0.8333, 0.5, 0.125], ["C", 0.0, 0.8333, 0.125], ["C", 0.0, 0.3333, 0.125], ["Si", 0.1667, 0.6667, 0.1666], ["Si", 0.3333, 0.0, 0.1666], ["Si", 0.1667, 0.1667, 0.1666], ["Si", 0.3333, 0.5, 0.1666], ["Si", 0.5, 0.8333, 0.1666], ["Si", 0.5, 0.3333, 0.1666], ["Si", 0.6667, 0.6667, 0.1666], ["Si", 0.8333, 0.0, 0.1666], ["Si", 0.6667, 0.1667, 0.1666], ["Si", 0.8333, 0.5, 0.1666], ["Si", 0.0, 0.8333, 0.1666], ["Si", 0.0, 0.3333, 0.1666], ["C", 1.0, 0.5, 0.1803], ["C", 0.1667, 0.8333, 0.1803], ["C", 0.0, 0.0, 0.1803], ["C", 0.1667, 0.3333, 0.1803], ["C", 0.3333, 0.6667, 0.1803], ["C", 0.3333, 0.1667, 0.1803], ["C", 0.5, 0.5, 0.1803], ["C", 0.6667, 0.8333, 0.1803], ["C", 0.5, 1.0, 0.1803], ["C", 0.6667, 0.3333, 0.1803], ["C", 0.8333, 0.6667, 0.1803], ["C", 0.8333, 0.1667, 0.1803], ["Si", 1.0, 0.5, 0.2221], ["Si", 0.1667, 0.8333, 0.2221], ["Si", 0.0, 0.0, 0.2221], ["Si", 0.1667, 0.3333, 0.2221], ["Si", 0.3333, 0.6667, 0.2221], ["Si", 0.3333, 0.1667, 0.2221], ["Si", 0.5, 0.5, 0.2221], ["Si", 0.6667, 0.8333, 0.2221], ["Si", 0.5, 1.0, 0.2221], ["Si", 0.6667, 0.3333, 0.2221], ["Si", 0.8333, 0.6667, 0.2221], ["Si", 0.8333, 0.1667, 0.2221], ["C", 0.1667, 0.6667, 0.236], ["C", 0.3333, 0.0, 0.236], ["C", 0.1667, 0.1667, 0.236], ["C", 0.3333, 0.5, 0.236], ["C", 0.5, 0.8333, 0.236], ["C", 0.5, 0.3333, 0.236], ["C", 0.6667, 0.6667, 0.236], ["C", 0.8333, 0.0, 0.236], ["C", 0.6667, 0.1667, 0.236], ["C", 0.8333, 0.5, 0.236], ["C", 0.0, 0.8333, 0.236], ["C", 0.0, 0.3333, 0.236], ["H", 0.1667, 0.6667, 0.2596], ["H", 0.3333, 0.0, 0.2596], ["H", 0.1667, 0.1667, 0.2596], ["H", 0.3333, 0.5, 0.2596], ["H", 0.5, 0.8333, 0.2596], ["H", 0.5, 0.3333, 0.2596], ["H", 0.6667, 0.6667, 0.2596], ["H", 0.8333, 0.0, 0.2596], ["H", 0.6667, 0.1667, 0.2596], ["H", 0.8333, 0.5, 0.2596], ["H", 0.0, 0.8333, 0.2596], ["H", 0.0, 0.3333, 0.2596], ["O", 0.5302, 0.013, 0.6426], ["Be", 0.8995, 0.9649, 0.8554], ["Be", 0.0965, 0.0966, 0.8951], ["Be", 0.384, 0.5234, 0.9488], ["O", 0.7687, 0.9665, 0.8647], ["O", 0.8082, 0.8338, 0.9171], ["O", 0.098, 0.4584, 0.868], ["O", 0.3832, 0.025, 0.8124], ["Be", 0.5579, 0.4735, 0.7469], ["Be", 0.5179, 0.8456, 0.658], ["O", 0.9665, 0.4702, 0.6395], ["O", 0.9879, 0.2997, 0.9161], ["O", 0.7149, 0.4251, 0.8618], ["O", 0.975, 0.3421, 0.689], ["Be", 0.382, 0.8713, 0.8765], ["Be", 0.7447, 0.0997, 0.7481], ["O", 0.2375, 0.7539, 0.8641], ["O", 0.4974, 0.8115, 0.6922], ["O", 0.1434, 0.306, 0.9641], ["Be", 0.8266, 0.2731, 0.7039], ["O", 0.3691, 0.7, 0.7393], ["O", 0.6799, 0.3789, 0.9648], ["Be", 0.9433, 0.4416, 0.8042], ["O", 0.6705, 0.2187, 0.6896], ["Be", 0.0677, 0.8986, 0.6558], ["Be", 0.7012, 0.0046, 0.9508], ["Be", 0.4599, 0.9488, 0.8242], ["O", 0.6237, 0.4923, 0.9167], ["O", 0.5415, 0.0004, 0.9618], ["Ba", 0.1948, 0.7518, 0.7761], ["O", 0.4996, 0.3144, 0.8218], ["O", 0.5741, 0.9819, 0.7468], ["Be", 0.8435, 0.5537, 0.7169], ["O", 0.3429, 0.5979, 0.8406], ["Be", 0.0503, 0.386, 0.8355], ["O", 0.9696, 0.9459, 0.8263], ["Be", 0.7528, 0.4982, 0.8997], ["O", 0.6553, 0.9756, 0.9159], ["O", 0.8447, 0.0459, 0.7584], ["O", 0.6973, 0.8604, 0.965], ["O", 0.84, 0.159, 0.9638], ["Be", 0.4504, 0.3349, 0.6567], ["O", 0.8523, 0.4716, 0.7823], ["O", 0.3061, 0.1718, 0.965], ["Be", 0.2566, 0.491, 0.8116], ["O", 0.94, 0.0471, 0.6907], ["Be", 0.1033, 0.9898, 0.8476], ["Be", 0.8095, 0.587, 0.7932], ["O", 0.056, 0.8747, 0.6884], ["Be", 0.0855, 0.3374, 0.8887], ["O", 0.8056, 0.6692, 0.9638], ["Be", 0.6751, 0.8398, 0.9039], ["O", 0.849, 0.8285, 0.7296], ["O", 0.6538, 0.8443, 0.6413], ["O", 0.4733, 0.4546, 0.8676], ["O", 0.8336, 0.4286, 0.916], ["Ba", 0.4642, 0.149, 0.7358], ["Be", 0.8269, 0.4231, 0.9493], ["Be", 0.5048, 0.9606, 0.9281], ["O", 0.9907, 0.9797, 0.6397], ["O", 0.3806, 0.9112, 0.9085], ["Be", 0.7757, 0.3145, 0.8541], ["O", 0.88, 0.1702, 0.6407], ["Be", 0.9261, 0.7611, 0.7467], ["Be", 0.9185, 0.7983, 0.8121], ["Be", 0.9162, 0.0549, 0.6586], ["Be", 0.8543, 0.306, 0.9042], ["Be", 0.8344, 0.5898, 0.8562], ["Be", 0.9948, 0.2698, 0.9486], ["Be", 0.6011, 0.6658, 0.7955], ["Ba", 0.1408, 0.6764, 0.9207], ["O", 0.3587, 0.6786, 0.6399], ["O", 0.4651, 0.4811, 0.6408], ["O", 0.3467, 0.1902, 0.6415], ["Ba", 0.146, 0.6542, 0.6839], ["O", 0.9728, 0.4719, 0.9646], ["O", 0.0131, 0.9469, 0.8774], ["O", 0.1657, 0.3755, 0.6411], ["O", 0.1533, 0.8383, 0.6399], ["Be", 0.4773, 0.4535, 0.9028], ["O", 0.6475, 0.5515, 0.7861], ["Ba", 0.1862, 0.2776, 0.7039], ["O", 0.9787, 0.6653, 0.7317], ["O", 0.3006, 0.8905, 0.7179], ["O", 0.528, 0.9426, 0.856], ["O", 0.6762, 0.3266, 0.6392], ["O", 0.4024, 0.5733, 0.7896], ["O", 0.3415, 0.4127, 0.9229], ["Ba", 0.6856, 0.685, 0.6815], ["Be", 0.1553, 0.0161, 0.9517], ["Be", 0.3795, 0.1526, 0.8247], ["O", 0.5996, 0.7236, 0.8284], ["O", 0.987, 0.9723, 0.9654], ["O", 0.4345, 0.3331, 0.7638], ["Be", 0.7879, 0.389, 0.7539], ["Be", 0.2526, 0.2568, 0.9408], ["O", 0.5543, 0.7292, 0.8828], ["Be", 0.6214, 0.1736, 0.6575], ["O", 0.3354, 0.6309, 0.9614], ["Be", 0.6141, 0.8387, 0.8547], ["O", 0.2389, 0.1298, 0.84], ["O", 0.1124, 0.5156, 0.8071], ["Be", 0.1749, 0.9227, 0.713], ["O", 0.8002, 0.2633, 0.7396], ["Be", 0.6855, 0.0455, 0.8793], ["O", 0.1641, 0.8693, 0.9619], ["Be", 0.9895, 0.3375, 0.6552], ["O", 0.507, 0.3483, 0.6876], ["O", 0.115, 0.222, 0.8758], ["Be", 0.4576, 0.6377, 0.7565], ["O", 0.8776, 0.6591, 0.8865], ["O", 0.1637, 0.1075, 0.9235], ["Be", 0.8265, 0.4913, 0.6513], ["Be", 0.2037, 0.2545, 0.8474], ["Be", 0.6562, 0.3653, 0.6939], ["O", 0.6965, 0.4419, 0.7339], ["Be", 0.9835, 0.9501, 0.709], ["O", 0.4612, 0.8416, 0.801], ["Be", 0.328, 0.5211, 0.6537], ["O", 0.9348, 0.7748, 0.78], ["O", 0.3209, 0.5306, 0.6871], ["O", 0.5082, 0.5724, 0.7306], ["Be", 0.4381, 0.8556, 0.7216], ["Be", 0.5547, 0.8784, 0.7728], ["O", 0.8119, 0.5024, 0.6854], ["O", 0.8815, 0.3324, 0.8293], ["Be", 0.4837, 0.6046, 0.8589], ["O", 0.755, 0.211, 0.8793], ["Ba", 0.0933, 0.1263, 0.7809], ["Be", 0.2197, 0.6102, 0.8565], ["Be", 0.4472, 0.7002, 0.8154], ["Be", 0.4192, 0.643, 0.7101], ["Be", 0.6478, 0.5151, 0.9505], ["Be", 0.5609, 0.3988, 0.8507], ["O", 0.8652, 0.6513, 0.826], ["O", 0.8295, 0.634, 0.6387], ["O", 0.1624, 0.3267, 0.8227], ["O", 0.5097, 0.5144, 0.9662], ["Be", 0.8297, 0.836, 0.9513], ["O", 0.1444, 0.0271, 0.7317], ["Be", 0.515, 0.3935, 0.7927], ["Be", 0.8977, 0.8042, 0.8955], ["Be", 0.775, 0.8833, 0.7518], ["O", 0.6292, 0.7836, 0.7694]]}, "definitions": "The barrier for holes is the channel's valence edge less the insulator's, and that for electrons is the insulator's conduction edge less the channel's. By our own rule, the glass's valence edge passes over one filled level for every 20 anions, which in oxides usually puts it 0.2 to 0.7 eV under the highest, and with nitrogen can put it further. Its conduction edge passes over up to as many empty levels that are spread over fewer than ten atoms.", "run_times": ["r²SCAN and HSE06 on the channel's crystal (8 atoms): 8 s on 16 vCPUs (Intel Xeon).", "melt, quench and vibrations of the glass with PET-MAD, 6 runs (142 atoms): 3,108 to 4,304 s each on 4 vCPUs (AMD EPYC).", "r²SCAN relaxation of the glass in the DFT code, 6 runs (142 atoms): 207 to 652 s each on 16 vCPUs (Intel Xeon).", "levels of the glass in the DFT code, once with HSE06 and twice with dielectric-dependent PBE0, 6 runs (142 atoms): 235 to 383 s each on 16 vCPUs (Intel Xeon).", "melt and quench of the insulator on the channel with PET-MAD, 10 runs (312 atoms): 708 to 2,829 s each on 16 vCPUs (AMD EPYC, Intel Xeon).", "r²SCAN relaxation of the stack in the DFT code, 10 runs (408 atoms): 236 to 445 s each on 16 vCPUs (Intel Xeon)."]}